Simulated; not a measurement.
{"material": "amorphous Ga₀.₇Al₀.₃O₀.₉₁N₀.₃₉ on InAlAs₂", "family": "amorphous insulators on silicon, germanium and other cubic channels", "design": {"channel": "InAlAs2", "host": "Ga", "guest": "Al", "share": 0.3, "nitrogen": 0.3}, "what": "one cell of amorphous Ga₀.₇Al₀.₃O₀.₉₁N₀.₃₉", "formula": "Al17Ga39N22O51", "method": "Quenched from the melt with the learned potential PET-MAD, which also gave the vibrations, and relaxed with its cell in r²SCAN (our DFT code). The gap with vibrations is from one snapshot, so its difference from the gap at rest is noisy. A gap is at Γ. It passes over one filled level for every 20 anions, and up to as many empty ones that are spread over fewer than ten atoms. The optical permittivity is from r²SCAN in VASP.", "check_against_measurements": {"summary": "This method failed its check, against internal photoemission from one group on 12 channels and photoemission from seven groups on silicon. Between channels, a change in the insulator's conduction edge over the channel's valence edge was 0.68 eV off (root mean square), where 0.5 was allowed and predicting no change gives 0.70. A change of insulator was 0.69 eV off for electrons, against 0.64, and 0.87 for holes, against 0.92. Without silica, both were about twice as far off as predicting no change. Against internal photoemission, the conduction edges of insulators other than silica lay 0.5 eV too low on silicon, on average, and 0.5 eV too high on germanium. Barriers for holes were 0.7 eV too high on average, and Al₂O₃'s and HfO₂'s on silicon 0.9 to 2.3 eV too high. Nine of the alloy channels weren't compared, SiGe among them. The channel's gap, which the barrier for electrons subtracts, is unchecked, as are the density, the permittivity and the bonds.", "properties": {}}, "caveats": ["By our own rule, a cell is partly crystallised if its cations' strongest Bragg peak is over half a perfect crystal's. Glassy ones have 0.15 to 0.4 of it, and some lie between.", "The hybrid's gaps of these glasses can miss those of real films by about 2 eV either way. Silica's is 9.9 eV against a measured 8.9 (Afanas'ev and Stesmans, 2000)."], "quench_ps": 14.4, "partly_crystallised": false, "density_g_cm3": 4.585, "optical_permittivity_zz": 3.883, "gap_ev": {"r2scan": 2.518, "hse06": 3.464, "dielectric_dependent_pbe0": 4.256, "dielectric_dependent_pbe0_with_vibrations": 4.153}, "cations": {"Al": {"anions_around": 4.412, "median_bond_angstrom": 1.825}, "Ga": {"anions_around": 4.231, "median_bond_angstrom": 1.916}}, "largest_force_left_ev_angstrom": 0.024, "structure_from_learned_potential": {"lattice_angstrom": [[11.609, 0.0, 0.0], [0.0, 11.609, 0.0], [0.0, 0.0, 11.609]], "sites_fractional": [["Ga", 0.468, 0.1323, 0.0205], ["Ga", 0.3624, 0.9627, 0.844], ["Ga", 0.5746, 0.3549, 0.9816], ["O", 0.9072, 0.7135, 0.0202], ["O", 0.6091, 0.0207, 0.4688], ["Ga", 0.2965, 0.2439, 0.8792], ["Al", 0.069, 0.3198, 0.7518], ["O", 0.0649, 0.0423, 0.9191], ["Ga", 0.0031, 0.5293, 0.3596], ["Ga", 0.007, 0.342, 0.2395], ["O", 0.1075, 0.2247, 0.6381], ["Ga", 0.0748, 0.7325, 0.5271], ["O", 0.1223, 0.0357, 0.1372], ["O", 0.2744, 0.1008, 0.7775], ["Ga", 0.1389, 0.335, 0.5231], ["N", 0.0241, 0.5064, 0.1974], ["Ga", 0.8057, 0.1568, 0.3471], ["O", 0.0001, 0.8245, 0.817], ["N", 0.7184, 0.3173, 0.9139], ["O", 0.0982, 0.6545, 0.3863], ["O", 0.9365, 0.6717, 0.586], ["N", 0.0545, 0.2478, 0.117], ["Ga", 0.4461, 0.4806, 0.8285], ["Al", 0.2699, 0.942, 0.4103], ["Ga", 0.2198, 0.5404, 0.6631], ["N", 0.1708, 0.3545, 0.8752], ["O", 0.4965, 0.2058, 0.3819], ["Ga", 0.7618, 0.2832, 0.639], ["O", 0.1497, 0.7177, 0.1543], ["Ga", 0.4056, 0.5565, 0.1035], ["N", 0.6364, 0.4153, 0.2824], ["N", 0.1886, 0.6972, 0.6366], ["Ga", 0.2071, 0.1833, 0.1415], ["N", 0.8631, 0.514, 0.4442], ["O", 0.7625, 0.9161, 0.1915], ["O", 0.4734, 0.2251, 0.6129], ["Ga", 0.1866, 0.0862, 0.6453], ["N", 0.7414, 0.2543, 0.4793], ["O", 0.2457, 0.0701, 0.4971], ["O", 0.2696, 0.8977, 0.9882], ["O", 0.3863, 0.0282, 0.3429], ["O", 0.3002, 0.5483, 0.8088], ["Al", 0.5705, 0.7918, 0.7399], ["Ga", 0.8023, 0.6661, 0.4839], ["O", 0.8401, 0.111, 0.0549], ["O", 0.4743, 0.8478, 0.862], ["Ga", 0.1473, 0.7649, 0.7818], ["Ga", 0.5134, 0.5793, 0.5829], ["Ga", 0.8425, 0.4194, 0.8624], ["Ga", 0.7615, 0.3931, 0.3899], ["Al", 0.722, 0.9184, 0.5128], ["Al", 0.9801, 0.101, 0.1266], ["Ga", 0.2605, 0.3822, 0.329], ["O", 0.809, 0.6318, 0.2162], ["O", 0.3558, 0.503, 0.5971], ["Ga", 0.6896, 0.5292, 0.1822], ["O", 0.7799, 0.8087, 0.4181], ["Ga", 0.8005, 0.7728, 0.1288], ["O", 0.2517, 0.5285, 0.0441], ["O", 0.2682, 0.8703, 0.7475], ["Al", 0.1915, 0.5146, 0.908], ["O", 0.4814, 0.0787, 0.864], ["O", 0.5933, 0.0125, 0.0434], ["Ga", 0.7119, 0.561, 0.7248], ["Al", 0.3406, 0.1677, 0.4004], ["N", 0.292, 0.3064, 0.4722], ["O", 0.6377, 0.6742, 0.8209], ["N", 0.4443, 0.3147, 0.8522], ["Al", 0.9863, 0.9802, 0.8116], ["Al", 0.5963, 0.8895, 0.949], ["O", 0.4916, 0.6554, 0.4388], ["Al", 0.7179, 0.0477, 0.1286], ["Ga", 0.5816, 0.263, 0.2418], ["N", 0.6708, 0.1563, 0.6911], ["O", 0.0993, 0.6365, 0.8722], ["N", 0.9475, 0.28, 0.8465], ["N", 0.8128, 0.4242, 0.6899], ["Ga", 0.911, 0.5669, 0.0939], ["Ga", 0.1792, 0.5653, 0.1829], ["N", 0.094, 0.3846, 0.3745], ["Ga", 0.4954, 0.5212, 0.3415], ["O", 0.3554, 0.852, 0.503], ["Ga", 0.0889, 0.7964, 0.2953], ["Al", 0.6319, 0.6321, 0.9672], ["N", 0.0765, 0.8798, 0.4557], ["Ga", 0.5291, 0.2047, 0.7654], ["Ga", 0.4157, 0.3618, 0.5527], ["O", 0.4023, 0.7305, 0.1247], ["O", 0.0477, 0.0052, 0.6716], ["Ga", 0.9625, 0.9569, 0.5424], ["O", 0.74, 0.5381, 0.03], ["Al", 0.9496, 0.6881, 0.8781], ["Al", 0.5413, 0.7656, 0.1823], ["O", 0.5405, 0.8658, 0.3041], ["Al", 0.1848, 0.0207, 0.9992], ["N", 0.665, 0.1192, 0.2578], ["Al", 0.8659, 0.9252, 0.3079], ["O", 0.8536, 0.0498, 0.8345], ["O", 0.8239, 0.928, 0.63], ["N", 0.0838, 0.4459, 0.6433], ["O", 0.6832, 0.6283, 0.5833], ["Ga", 0.2713, 0.816, 0.1292], ["O", 0.6037, 0.8455, 0.5879], ["O", 0.8603, 0.303, 0.2875], ["Ga", 0.9317, 0.5057, 0.6067], ["O", 0.5318, 0.4437, 0.482], ["O", 0.8384, 0.0126, 0.4388], ["O", 0.2341, 0.8715, 0.279], ["O", 0.6704, 0.8974, 0.8135], ["N", 0.2958, 0.1404, 0.0113], ["Ga", 0.7376, 0.0151, 0.7361], ["O", 0.9218, 0.0691, 0.2617], ["O", 0.2747, 0.2278, 0.2706], ["N", 0.6404, 0.771, 0.0526], ["Al", 0.3246, 0.7803, 0.6333], ["O", 0.854, 0.5927, 0.8121], ["O", 0.5579, 0.6167, 0.2171], ["Al", 0.5415, 0.0301, 0.3314], ["O", 0.9482, 0.8237, 0.2357], ["Ga", 0.0402, 0.3238, 0.9756], ["O", 0.5591, 0.4899, 0.7157], ["N", 0.3407, 0.5047, 0.255], ["Ga", 0.8235, 0.1914, 0.9114], ["O", 0.4528, 0.7122, 0.6709], ["N", 0.5106, 0.5207, 0.9807], ["Ga", 0.5974, 0.1756, 0.518], ["Ga", 0.5072, 0.8094, 0.4586], ["N", 0.5114, 0.2635, 0.0987], ["O", 0.9611, 0.4683, 0.9751]]}, "structure_after_r2scan": {"lattice_angstrom": [[11.31, -0.068, 0.122], [-0.068, 11.663, 0.058], [0.122, 0.058, 11.812]], "sites_fractional": [["Ga", 0.469, 0.1265, 0.0207], ["Ga", 0.3657, 0.962, 0.8437], ["Ga", 0.5679, 0.3519, 0.9817], ["O", 0.9137, 0.7148, 0.0187], ["O", 0.6044, 0.0181, 0.4675], ["Ga", 0.2971, 0.2397, 0.8787], ["Al", 0.0732, 0.3224, 0.7544], ["O", 0.0732, 0.0378, 0.9054], ["Ga", 0.999, 0.5288, 0.3591], ["Ga", 0.0062, 0.3417, 0.2417], ["O", 0.1083, 0.2271, 0.6422], ["Ga", 0.0771, 0.7318, 0.5257], ["O", 0.1142, 0.0347, 0.1315], ["O", 0.2844, 0.1034, 0.7737], ["Ga", 0.1364, 0.3384, 0.5254], ["N", 0.022, 0.5045, 0.2016], ["Ga", 0.8013, 0.1574, 0.3475], ["O", 0.99, 0.8259, 0.8088], ["N", 0.7138, 0.3137, 0.912], ["O", 0.0941, 0.6552, 0.3871], ["O", 0.9333, 0.6703, 0.5848], ["N", 0.0538, 0.2499, 0.1183], ["Ga", 0.4411, 0.4792, 0.8334], ["Al", 0.2627, 0.9406, 0.411], ["Ga", 0.219, 0.5444, 0.6717], ["N", 0.1763, 0.3503, 0.8737], ["O", 0.4939, 0.2091, 0.3862], ["Ga", 0.7586, 0.282, 0.6325], ["O", 0.1491, 0.7154, 0.1574], ["Ga", 0.4082, 0.5583, 0.1015], ["N", 0.6314, 0.4146, 0.2805], ["N", 0.1884, 0.6996, 0.6358], ["Ga", 0.2081, 0.181, 0.1404], ["N", 0.8559, 0.5144, 0.4447], ["O", 0.76, 0.9149, 0.1932], ["O", 0.4712, 0.2303, 0.6171], ["Ga", 0.1922, 0.0909, 0.6469], ["N", 0.7381, 0.2529, 0.4774], ["O", 0.2451, 0.0709, 0.4981], ["O", 0.2724, 0.899, 0.9896], ["O", 0.3819, 0.03, 0.3401], ["O", 0.2934, 0.5458, 0.8147], ["Al", 0.5723, 0.7883, 0.7418], ["Ga", 0.7991, 0.667, 0.4844], ["O", 0.8379, 0.1082, 0.054], ["O", 0.4749, 0.844, 0.8628], ["Ga", 0.1446, 0.7726, 0.7751], ["Ga", 0.5092, 0.5795, 0.5843], ["Ga", 0.8345, 0.4135, 0.8492], ["Ga", 0.7534, 0.3926, 0.3901], ["Al", 0.7218, 0.9207, 0.5159], ["Al", 0.9752, 0.1056, 0.1299], ["Ga", 0.2574, 0.3802, 0.3283], ["O", 0.8146, 0.6344, 0.2159], ["O", 0.353, 0.5, 0.5986], ["Ga", 0.6948, 0.5295, 0.1854], ["O", 0.7779, 0.8108, 0.4205], ["Ga", 0.8089, 0.7742, 0.1311], ["O", 0.2538, 0.5323, 0.0436], ["O", 0.2716, 0.8754, 0.7437], ["Al", 0.1739, 0.5178, 0.9172], ["O", 0.4882, 0.0771, 0.8655], ["O", 0.5887, 0.0033, 0.0461], ["Ga", 0.7074, 0.5592, 0.7243], ["Al", 0.3361, 0.1674, 0.3991], ["N", 0.2904, 0.3071, 0.4692], ["O", 0.6422, 0.6724, 0.8231], ["N", 0.4479, 0.3137, 0.8565], ["Al", 0.9854, 0.9805, 0.8056], ["Al", 0.5991, 0.8834, 0.9488], ["O", 0.491, 0.6559, 0.4407], ["Al", 0.7129, 0.0442, 0.1306], ["Ga", 0.578, 0.2612, 0.2421], ["N", 0.6691, 0.1531, 0.6864], ["O", 0.1018, 0.6499, 0.8671], ["N", 0.9462, 0.2896, 0.8527], ["N", 0.8067, 0.423, 0.6841], ["Ga", 0.9226, 0.5679, 0.0895], ["Ga", 0.181, 0.5634, 0.1823], ["N", 0.0883, 0.3848, 0.3779], ["Ga", 0.4942, 0.5239, 0.3418], ["O", 0.3552, 0.8536, 0.5009], ["Ga", 0.09, 0.7938, 0.2951], ["Al", 0.6432, 0.6274, 0.968], ["N", 0.0825, 0.8794, 0.4538], ["Ga", 0.5293, 0.2059, 0.7662], ["Ga", 0.4151, 0.362, 0.5493], ["O", 0.4055, 0.7308, 0.1231], ["O", 0.0509, 0.0052, 0.6674], ["Ga", 0.9672, 0.9585, 0.5402], ["O", 0.7534, 0.5325, 0.035], ["Al", 0.9482, 0.6889, 0.8763], ["Al", 0.5455, 0.7659, 0.1816], ["O", 0.5402, 0.8642, 0.3032], ["Al", 0.1822, 0.0183, 0.998], ["N", 0.6612, 0.1169, 0.2582], ["Al", 0.8624, 0.9264, 0.309], ["O", 0.8542, 0.0564, 0.831], ["O", 0.8253, 0.9315, 0.6294], ["N", 0.082, 0.4471, 0.6443], ["O", 0.6802, 0.6326, 0.5886], ["Ga", 0.2724, 0.8166, 0.1283], ["O", 0.6014, 0.8475, 0.5914], ["O", 0.8545, 0.3036, 0.2862], ["Ga", 0.9296, 0.5048, 0.6014], ["O", 0.5351, 0.4481, 0.4816], ["O", 0.8399, 0.0131, 0.4394], ["O", 0.2361, 0.8724, 0.2764], ["O", 0.6763, 0.8935, 0.8141], ["N", 0.296, 0.1377, 0.0108], ["Ga", 0.7367, 0.0159, 0.7362], ["O", 0.9183, 0.0715, 0.2627], ["O", 0.2679, 0.2261, 0.2711], ["N", 0.6483, 0.7669, 0.0508], ["Al", 0.3269, 0.7844, 0.6317], ["O", 0.8546, 0.5799, 0.8217], ["O", 0.5617, 0.619, 0.2193], ["Al", 0.5391, 0.0253, 0.3312], ["O", 0.949, 0.8281, 0.2365], ["Ga", 0.0453, 0.3257, 0.9777], ["O", 0.5539, 0.4906, 0.7173], ["N", 0.3393, 0.5046, 0.2535], ["Ga", 0.8225, 0.1912, 0.9137], ["O", 0.4513, 0.7105, 0.6737], ["N", 0.5159, 0.5181, 0.9813], ["Ga", 0.5908, 0.1715, 0.5186], ["Ga", 0.5095, 0.8093, 0.4572], ["N", 0.5141, 0.2553, 0.0995], ["O", 0.0175, 0.4854, 0.9783]]}, "run_times": ["r²SCAN and HSE06 on the channel's crystal in our DFT code (8 atoms): 322 s on 16 vCPUs (Intel Xeon).", "melt, quench and vibrations of the glass with PET-MAD, 6 runs (129 atoms): 3,050 to 4,004 s each on 4 vCPUs (AMD EPYC).", "r²SCAN relaxation of the glass in our DFT code, 6 runs (129 atoms): 147 to 541 s each on 16 vCPUs (AMD EPYC, Intel Xeon).", "levels of the glass in our DFT code, once with HSE06 and twice with dielectric-dependent PBE0, 6 runs (129 atoms): 323 to 1,130 s each on 16 vCPUs (AMD EPYC, Intel Xeon).", "melt and quench of the insulator on the channel with PET-MAD, 10 runs (276 atoms): 1,274 to 2,020 s each on 16 vCPUs (AMD EPYC).", "r²SCAN relaxation of the stack in our DFT code, 10 runs (276 atoms): 225 to 588 s each on 16 vCPUs (AMD EPYC, Intel Xeon)."]}